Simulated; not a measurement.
{"material": "amorphous SiO₂/largely crystalline HfO₂ with an oxide layer of Mg", "family": "dipole layers between amorphous silica and largely crystalline hafnia", "design": {"dopant": "Mg", "codopant": null, "share": 50}, "added_cations_1e14_per_cm2": {"Mg": 7.26}, "method": "Learned potentials made this structure. NEP89 quenched the two films, and PET-MAD relaxed them, and then, with every mass set to 25 u, melted the middle of the stack at 5000 K, held it at 3200 K for 4.5 ps, cooled it to 1400 K in 9 ps and then to 100 K, and relaxed it. r²SCAN at 500 eV (PAW, Γ point, dipole correction) then relaxed it for up to 12 steps, towards 0.12 eV/Å. Atoms tagged 0 stayed where the potentials put them, and those tagged 2 moved as one body. A threshold shift is the vacuum step of a blank, which is the same stack with a layer of HfO₂, less this stack's.", "check_against_measurements": "This method missed its check: for six elements, differences between mean shifts were 0.32 V off, where 0.25 was allowed and predicting no change gives 0.44. That supports a large change's direction, and not its size. The other quantities are unchecked.", "limits": "There is no silicon channel, gate metal or fixed charge, and the layer was put at the interface by hand. The potentials have no explicit long-range electrostatics. PET-MAD's energies favour large dipoles more than r²SCAN's do, so it probably exaggerates differences between layers. The slab's free faces can set its gap.", "note": "This is one small glass. Its step scatters by about 0.8 V from glass to glass, so only the mean of many is a prediction. A state's shares are as the DFT code divides it among the atoms, and another division would give other shares.", "caution": "Some of these results are doubtful; see the notes after them.", "zero_of_the_shifts": "The blank only adds HfO₂ to HfO₂, which should shift nothing, yet its vacuum step lies 0.26 ± 0.05 V from that of the stack with no layer, for an unknown cause. So the zero of these shifts is unsure by about that much, and those from the blank were mostly more negative than the measured ones.", "threshold_shift_of_all_cells_V": {"mean": -0.404, "standard_error": 0.085, "cells": 128, "mean_from_the_stack_with_no_layer": -0.139}, "r2SCAN": {"vacuum_step_hafnia_less_silica_eV": -1.752, "slab_gap_eV": 3.996, "highest_filled_state_shares": {"O": 0.94, "Si": 0.04, "Hf": 0.0, "Mg": 0.02}, "lowest_empty_state_shares": {"O": 0.4, "Si": 0.0, "Hf": 0.59, "Mg": 0.01}, "threshold_shift_V": 0.252, "largest_force_left_eV_per_angstrom": 0.098, "dopants": {"Mg": {"effective_coordination_number": 3.92, "oxygen_bond_angstrom": 2.029, "share_of_its_oxygens_on_Si": 0.75, "share_of_its_oxygens_on_Hf": 0.45}}, "Si_O_Si_bridges": 37, "oxygens_on_one_Si": 22, "O_O_bonds": 0}, "structure_from_the_learned_potentials": {"cell_angstrom": [10.5, 10.5, 28.0], "elements": "O Si O O O O Si O O O Si O O O Si O O Si O Si O Si O O O Si O Si Si O Si Si O O O O Si O O O O O Si O O O O O Si Si Si Si O O O O O O O O Si O O Si Si Si O O Si O Si O O Hf O Hf Hf Hf Hf O Hf O Hf Hf O O Hf O Hf O Hf O Hf O O Hf O O O Hf O Hf O O O O O O O O O O Hf O O O O O O O O O O O Hf Hf Hf O Hf O O Hf O O O O Hf O Hf O Hf O O O O O Mg O Mg Mg Mg O Mg O Mg O Mg O O Mg", "tags": "0101000010011010010001010111010000100011110111101101010110111110100100111122112212211212121122221111122122211221212221111222122111121211122221211111111111111111", "positions_angstrom": [[2.121, 7.28, 5.203], [6.454, 8.276, 9.895], [10.264, 1.556, 7.938], [4.766, 7.831, 13.054], [2.691, 8.242, 7.693], [8.355, 8.876, 6.758], [4.831, 10.38, 6.087], [0.05, 10.174, 5.978], [5.633, 3.203, 13.244], [6.27, 8.581, 8.326], [0.687, 0.964, 6.715], [0.935, 10.173, 10.463], [1.392, 2.292, 9.846], [10.127, 7.461, 5.574], [1.201, 8.629, 11.021], [0.096, 8.623, 7.99], [5.405, 4.219, 6.353], [5.609, 6.119, 10.048], [1.073, 3.748, 7.543], [0.381, 2.865, 8.698], [3.674, 9.359, 5.509], [8.851, 2.953, 10.863], [3.021, 3.514, 5.68], [8.847, 0.128, 12.479], [0.8, 4.905, 5.219], [4.735, 1.087, 16.331], [5.258, 5.018, 11.197], [7.916, 6.347, 14.063], [0.868, 6.426, 5.787], [2.373, 6.481, 13.074], [1.425, 3.586, 5.968], [3.498, 0.993, 8.31], [4.831, 1.484, 5.613], [4.603, 10.494, 7.68], [9.752, 2.905, 12.225], [6.742, 6.724, 6.596], [9.913, 8.779, 6.528], [4.023, 2.496, 7.912], [3.372, 0.716, 9.888], [2.836, 6.73, 18.093], [8.214, 1.504, 10.426], [6.893, 5.266, 13.324], [6.857, 8.356, 6.84], [4.963, 7.621, 10.265], [0.11, 8.187, 12.1], [9.674, 3.544, 9.574], [7.15, 6.767, 10.112], [1.055, 6.288, 7.406], [3.209, 7.883, 12.904], [6.306, 4.249, 12.168], [1.317, 7.613, 8.296], [7.597, 0.376, 11.435], [0.813, 2.128, 5.565], [6.307, 0.794, 12.275], [2.126, 0.716, 7.457], [5.523, 10.356, 17.069], [2.093, 1.241, 12.215], [6.137, 9.443, 5.844], [9.428, 5.939, 13.719], [1.312, 7.468, 9.878], [2.715, 8.252, 15.662], [7.529, 3.84, 11.22], [2.692, 8.723, 11.626], [5.452, 5.758, 6.967], [8.971, 9.293, 15.774], [3.242, 7.932, 6.175], [4.287, 6.706, 6.36], [7.268, 9.425, 10.686], [4.372, 2.923, 6.369], [5.309, 5.519, 8.573], [1.941, 0.966, 10.639], [7.458, 7.871, 13.85], [4.642, 2.028, 18.947], [6.257, 4.104, 15.202], [2.606, 3.432, 20.776], [4.357, 4.846, 21.261], [6.235, 3.156, 18.571], [9.102, 1.587, 16.259], [4.356, 10.093, 21.275], [6.111, 5.958, 20.981], [7.741, 6.221, 17.667], [9.605, 3.428, 20.78], [0.856, 4.843, 21.261], [3.035, 3.099, 18.709], [0.174, 2.474, 17.344], [2.606, 0.706, 20.979], [1.075, 5.756, 17.23], [4.355, 8.719, 22.747], [9.494, 8.847, 18.662], [7.852, 3.47, 22.734], [4.413, 5.94, 17.154], [7.804, 4.605, 19.161], [9.607, 2.177, 22.363], [2.606, 8.68, 20.791], [4.353, 3.474, 22.732], [0.857, 10.091, 21.275], [4.86, 0.727, 14.722], [5.697, 2.454, 16.461], [7.786, 10.014, 19.137], [9.618, 3.637, 18.664], [8.17, 7.377, 19.134], [7.858, 4.844, 21.265], [0.856, 6.278, 22.792], [8.089, 2.347, 17.931], [4.357, 1.035, 22.792], [6.104, 3.433, 20.778], [6.104, 8.681, 20.792], [2.875, 3.03, 14.196], [2.65, 4.257, 17.062], [0.857, 1.033, 22.793], [0.859, 3.472, 22.732], [7.975, 0.031, 15.261], [2.607, 7.424, 22.371], [4.382, 4.581, 19.019], [7.862, 6.277, 22.795], [9.606, 0.7, 20.984], [6.108, 0.706, 20.981], [0.966, 4.479, 19.084], [9.569, 5.206, 17.369], [3.204, 1.632, 16.799], [0.8, 9.87, 19.21], [9.608, 5.956, 20.977], [9.605, 8.677, 20.79], [4.356, 6.279, 22.791], [6.055, 9.098, 18.571], [7.855, 10.091, 21.277], [6.107, 2.181, 22.362], [1.679, 6.951, 15.664], [2.315, 8.656, 18.664], [5.848, 7.2, 17.868], [2.385, 9.325, 16.797], [2.607, 2.182, 22.361], [0.467, 7.491, 18.187], [2.605, 5.958, 20.976], [0.084, 1.809, 14.776], [4.207, 9.504, 19.176], [1.704, 2.7, 15.7], [7.857, 1.032, 22.797], [9.608, 7.424, 22.371], [0.857, 8.719, 22.747], [6.108, 7.427, 22.372], [4.245, 7.696, 15.88], [7.852, 8.718, 22.748], [7.483, 5.826, 15.553], [9.75, 10.208, 16.927], [2.551, 8.826, 14.158], [9.771, 3.919, 14.0], [4.535, 5.117, 15.279], [5.626, 8.451, 14.567], [0.58, 7.206, 13.849], [2.794, 5.02, 14.267], [9.913, 8.711, 14.638], [3.912, 1.7, 13.198], [8.304, 8.188, 16.778], [6.802, 1.206, 14.082], [0.854, 4.501, 15.262], [8.962, 8.772, 12.879], [8.029, 2.869, 14.947], [6.206, 4.721, 17.247], [0.06, 1.187, 12.853]]}, "structure_after_r2SCAN": {"cell_angstrom": [10.5, 10.5, 28.0], "elements": "O Si O O O O Si O O O Si O O O Si O O Si O Si O Si O O O Si O Si Si O Si Si O O O O Si O O O O O Si O O O O O Si Si Si Si O O O O O O O O Si O O Si Si Si O O Si O Si O O Hf O Hf Hf Hf Hf O Hf O Hf Hf O O Hf O Hf O Hf O Hf O O Hf O O O Hf O Hf O O O O O O O O O O Hf O O O O O O O O O O O Hf Hf Hf O Hf O O Hf O O O O Hf O Hf O Hf O O O O O Mg O Mg Mg Mg O Mg O Mg O Mg O O Mg", "tags": "0101000010011010010001010111010000100011110111101101010110111110100100111122112212211212121122221111122122211221212221111222122111121211122221211111111111111111", "positions_angstrom": [[2.121, 7.28, 5.203], [6.499, 8.273, 9.886], [10.264, 1.556, 7.938], [4.847, 7.812, 13.014], [2.691, 8.242, 7.693], [8.355, 8.876, 6.758], [4.831, 10.38, 6.087], [0.05, 10.174, 5.978], [5.66, 3.231, 13.239], [6.27, 8.581, 8.326], [0.687, 0.964, 6.715], [0.98, 10.167, 10.448], [1.379, 2.287, 9.852], [10.127, 7.461, 5.574], [1.274, 8.638, 11.016], [0.096, 8.623, 7.99], [5.405, 4.219, 6.353], [5.647, 6.125, 10.035], [1.073, 3.748, 7.543], [0.381, 2.865, 8.698], [3.674, 9.359, 5.509], [8.883, 2.966, 10.847], [3.021, 3.514, 5.68], [8.95, 0.128, 12.43], [0.8, 4.905, 5.219], [4.792, 1.163, 16.317], [5.296, 5.033, 11.192], [7.984, 6.361, 14.02], [0.868, 6.426, 5.787], [2.431, 6.53, 13.068], [1.425, 3.586, 5.968], [3.498, 0.993, 8.31], [4.831, 1.484, 5.613], [4.603, 10.494, 7.68], [9.781, 2.921, 12.208], [6.742, 6.724, 6.596], [9.913, 8.779, 6.528], [4.023, 2.496, 7.912], [3.395, 0.741, 9.891], [2.911, 6.812, 18.089], [8.281, 1.51, 10.397], [6.953, 5.271, 13.306], [6.857, 8.356, 6.84], [5.016, 7.627, 10.279], [0.208, 8.188, 12.118], [9.684, 3.579, 9.558], [7.193, 6.76, 10.077], [1.055, 6.288, 7.406], [3.29, 7.912, 12.873], [6.343, 4.258, 12.154], [1.317, 7.613, 8.296], [7.686, 0.372, 11.408], [0.813, 2.128, 5.565], [6.41, 0.804, 12.258], [2.126, 0.716, 7.457], [5.584, 10.439, 17.066], [2.118, 1.255, 12.21], [6.137, 9.443, 5.844], [9.493, 5.951, 13.687], [1.343, 7.477, 9.876], [2.821, 8.323, 15.63], [7.554, 3.84, 11.204], [2.775, 8.743, 11.591], [5.452, 5.758, 6.967], [9.036, 9.351, 15.754], [3.242, 7.932, 6.175], [4.287, 6.706, 6.36], [7.332, 9.422, 10.663], [4.372, 2.923, 6.369], [5.309, 5.519, 8.573], [1.962, 0.974, 10.633], [7.537, 7.882, 13.776], [4.694, 2.135, 18.952], [6.312, 4.158, 15.187], [2.679, 3.517, 20.759], [4.43, 4.931, 21.245], [6.299, 3.236, 18.553], [9.163, 1.654, 16.24], [4.429, 10.178, 21.258], [6.184, 6.043, 20.964], [7.805, 6.298, 17.643], [9.678, 3.513, 20.763], [0.929, 4.928, 21.245], [3.1, 3.216, 18.705], [0.22, 2.554, 17.321], [2.679, 0.791, 20.962], [1.144, 5.843, 17.207], [4.428, 8.804, 22.73], [9.572, 8.928, 18.638], [7.925, 3.556, 22.718], [4.483, 6.015, 17.134], [7.867, 4.688, 19.148], [9.68, 2.262, 22.347], [2.678, 8.765, 20.775], [4.426, 3.559, 22.716], [0.93, 10.177, 21.258], [4.917, 0.808, 14.714], [5.748, 2.529, 16.463], [7.863, 10.095, 19.122], [9.682, 3.724, 18.639], [8.253, 7.452, 19.11], [7.931, 4.929, 21.248], [0.929, 6.363, 22.776], [8.152, 2.446, 17.897], [4.43, 1.12, 22.775], [6.176, 3.519, 20.761], [6.177, 8.766, 20.775], [2.9, 3.07, 14.168], [2.712, 4.342, 17.04], [0.93, 1.119, 22.777], [0.932, 3.557, 22.716], [8.055, 0.078, 15.213], [2.68, 7.51, 22.354], [4.456, 4.681, 19.006], [7.935, 6.363, 22.778], [9.679, 0.786, 20.967], [6.181, 0.791, 20.964], [1.036, 4.558, 19.065], [9.64, 5.29, 17.352], [3.271, 1.712, 16.776], [0.871, 9.948, 19.194], [9.681, 6.041, 20.96], [9.677, 8.762, 20.773], [4.429, 6.364, 22.774], [6.132, 9.172, 18.548], [7.928, 10.176, 21.26], [6.18, 2.267, 22.345], [1.782, 7.029, 15.654], [2.395, 8.736, 18.636], [5.917, 7.276, 17.855], [2.492, 9.391, 16.772], [2.68, 2.267, 22.344], [0.544, 7.584, 18.15], [2.678, 6.043, 20.96], [0.134, 1.894, 14.762], [4.289, 9.574, 19.165], [1.768, 2.78, 15.702], [7.93, 1.118, 22.78], [9.681, 7.509, 22.354], [0.93, 8.804, 22.73], [6.181, 7.512, 22.356], [4.345, 7.755, 15.854], [7.925, 8.803, 22.732], [7.544, 5.882, 15.519], [9.812, 10.274, 16.902], [2.676, 8.891, 14.125], [9.848, 3.947, 13.971], [4.59, 5.166, 15.265], [5.725, 8.435, 14.512], [0.652, 7.216, 13.852], [2.874, 5.053, 14.221], [9.985, 8.728, 14.643], [3.944, 1.742, 13.182], [8.345, 8.261, 16.754], [6.856, 1.252, 14.062], [0.918, 4.582, 15.25], [9.059, 8.785, 12.863], [8.067, 2.905, 14.931], [6.27, 4.798, 17.224], [0.119, 1.224, 12.854]]}, "notes_on_the_results": {"known_limit": "The melt's height was fixed by an assumed volume for each oxide, mostly near its crystal's, so the added thickness largely repeats that input, and says little about which volumes suit a glass. Also, the blank's own HfO₂ opens about two Si–O–Si bridges a cell, and leaves about four more oxygens on one Si, so a gain in bridges against the blank needn't mean that a layer makes any. "}, "run_times": ["melt and quench of 2 cells with the learned potential PET-MAD, 64 runs (160 atoms): 1,959 to 4,689 s each on 4 vCPUs (AMD EPYC, Intel Xeon).", "r²SCAN relaxation, 128 runs (160 atoms): 95 to 532 s each on 16 vCPUs (AMD EPYC, Intel Xeon).", "HSE06 single point, 4 runs (160 atoms): 400 to 609 s each on 16 vCPUs (AMD EPYC, Intel Xeon)."]}